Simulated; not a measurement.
{"formula": "La2RuPdC", "space_group": "P4/mmm", "property": "Mössbauer parameters", "of": {"nucleus": "99Ru"}, "method": {"name": "r²SCAN", "program": "dft", "known_error": "In our tests its isomer shifts missed 11 measured ones by 0.06 mm/s on average, of a range of 1.9."}, "notes": ["The parameters are for atoms at rest. Velocities are for the γ ray of 89.4 keV. The coupling is eQVzz, for the excited level's tabulated quadrupole moment Q of +231 mb (Stone, IAEA, INDC(NDS)-0833, 2021).", "The isomer shift is against Ru metal, from the density at the nucleus by a straight line that is fitted to the measured shifts of 11 sites. Four of those are complex ions, which we calculated in salts of our own choice. We haven't compared this nucleus's calculated couplings with measured ones."], "values": {"sites": {"Ru": {"isomer_shift_mm_per_s": 0.1, "quadrupole_coupling_mm_per_s": -2.56, "Vzz_1e21_V_per_m2": -33.0, "asymmetry": 0, "Vzz_axis": "along c (towards a neighbouring C)"}}}, "structure": {"cell": {"a": 5.305, "c": 3.857}, "sites": [["La", "2e", 0, 0.5, 0.5], ["Ru", "1a", 0, 0, 0], ["Pd", "1c", 0.5, 0.5, 0], ["C", "1b", 0, 0, 0.5]], "relaxed_in": "r²SCAN", "starting_structure": "a calculated one from the Alexandria database"}, "ground_state": {"method": "r²SCAN", "program": "dft", "energy_above_hull_meV_per_atom": 88, "magnetic_order": "none"}, "notes_on_the_results": {"notes": ["By Löwdin's projections, Ru's d orbitals hold 7.17 electrons, and dxy + dx²−y² − (dxz + dyz)/2 − dz² is +0.59, with z along the axis of Vzz. These counts move charge from anions to cations, so they compare only between sites with like neighbours, and to about 0.03 electron. A positive imbalance makes Vzz more positive, but uneven p orbitals, which aren't counted, often outweigh it."]}, "run_times": {"this_property": ["r²SCAN single point with electric field gradients, 2 runs (5 atoms): 32 s (1,764 k-points) and 76 s (3,630 k-points) on 4 vCPUs (Intel Xeon).", "r²SCAN single point (5 atoms, 784 k-points): 29 s on 4 vCPUs (Intel Xeon).", "Together these used 9.1 vCPU-minutes."]}}